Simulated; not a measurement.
{"formula": "Ag2GeO3", "space_group": "Cmc2_1", "property": "phonon spectrum", "method": {"name": "harmonic phonons by finite displacements in r²SCAN", "program": "The DFT code for the forces and phonopy 4.13 for the interpolation, with our own scripts for the force constants and sums", "known_error": "In our tests of r²SCAN on insulators without moments, the highest optical frequency at Γ, without any longitudinal shift, was typically 1.3% from the measured one (91 crystals) and the entropy at 298 K 1.2% (62), with nine in ten within about 6 and 4%, but one soft polar mode was 30% too low."}, "notes": ["The force constants are from frozen waves at 6 distinct wavevectors, on a superlattice that is at least 10 Å across.", "The LO–TO splitting is from Born charges and ε∞ found by perturbation theory with r²SCAN.", "The optical frequencies at Γ are without the shift of the longitudinal modes.", "The sums over the modes are given whether or not the crystal survives to each temperature, and leave out anharmonicity and thermal expansion.", "An instability between the calculated wavevectors could be missed, as could a weak one to a uniform strain.", "The Debye temperature is that of a Debye spectrum with the same mean frequency, and can lie far from the usual one, which rests on the sound waves.", "The dispersion's lines are in the reciprocal axes of the conventional cell, and run from Γ up to the wave that doubles the primitive cell. A point with * is interpolated, which is least sure for the lowest branches, and can make a real mode imaginary. At ζ = 0 the longitudinal modes have their shift for that direction.", "Wavevectors q are in the reciprocal axes of the conventional cell.", "The remaining notes are on the crystal's structure and ground state.", "r²SCAN puts Cu's and Ag's filled d levels too high, so such a compound's gap is typically 0.8 to 1.5 eV too narrow, and can close."], "caution": "The crystal's structure or ground state is in some doubt; see the notes after the results.", "structure": {"cell": {"a": 9.841, "b": 6.78, "c": 5.134}, "sites": [["Ag", "8b", 0.1498, 0.093, 0], ["Ge", "4a", 0, 0.3605, 0.502], ["O", "4a", 0, 0.4026, 0.1563], ["O", "8b", 0.1485, 0.2372, 0.5809]], "relaxed_in": "r²SCAN", "starting_structure": "a calculated one from the Open Quantum Materials Database"}, "values": {"has_imaginary_modes": false, "highest_frequency_cm-1": 808, "optical_frequencies_at_gamma_cm-1": [34, 41, 49, 71, 76, 84, 91, 102, 106, 112, 112, 152, 158, 178, 212, 242, 257, 258, 265, 288, 332, 339, 366, 380, 387, 449, 523, 717, 741, 746, 752, 770, 797], "highest_longitudinal_frequency_at_gamma_cm-1": 808, "frequencies_at_zone_boundary_cm-1": {"q = (1, 0, 0)": [21, 33, 41, 44, 51, 53, 68, 76, 92, 100, 102, 114, 114, 118, 154, 172, 180, 209, 222, 225, 244, 286, 298, 330, 343, 361, 390, 413, 453, 527, 726, 741, 741, 770, 779, 799], "q = (1, 0, 1/2)": [23, 23, 46, 46, 53, 53, 72, 72, 81, 81, 114, 114, 125, 125, 148, 148, 205, 205, 224, 224, 269, 269, 300, 300, 374, 374, 390, 390, 504, 504, 729, 729, 758, 758, 795, 795], "q = (0, 0, 1/2)": [27, 27, 41, 41, 46, 46, 81, 81, 84, 84, 101, 101, 138, 138, 150, 150, 178, 178, 225, 225, 294, 294, 311, 311, 365, 365, 378, 378, 506, 506, 733, 733, 749, 749, 797, 797], "q = (1/2, 1/2, 0)": [30, 34, 42, 51, 62, 63, 70, 73, 76, 84, 94, 99, 135, 141, 148, 174, 180, 205, 209, 228, 257, 279, 299, 330, 349, 374, 385, 408, 452, 537, 734, 741, 760, 761, 768, 804], "q = (1/2, 1/2, 1/2)": [37, 37, 47, 47, 62, 62, 70, 70, 88, 88, 100, 100, 130, 130, 156, 156, 205, 205, 218, 218, 275, 275, 295, 295, 368, 368, 388, 388, 507, 507, 732, 732, 754, 754, 795, 795]}, "dispersion_cm-1": {"(ζ, 0, 0)": {"ζ = 0": [0, 0, 0, 34, 43, 49, 71, 83, 84, 91, 102, 106, 112, 126, 152, 158, 178, 212, 242, 258, 259, 265, 288, 332, 339, 366, 387, 413, 449, 523, 717, 741, 752, 770, 777, 798], "ζ = 1/2*": [21, 27, 36, 42, 57, 65, 70, 70, 84, 92, 98, 101, 113, 124, 155, 160, 183, 214, 233, 234, 252, 280, 294, 327, 344, 364, 387, 414, 451, 525, 721, 741, 747, 771, 778, 798], "ζ = 1": [21, 33, 41, 44, 51, 53, 68, 76, 92, 100, 102, 114, 114, 118, 154, 172, 180, 209, 222, 225, 244, 286, 298, 330, 343, 361, 390, 413, 453, 527, 726, 741, 741, 770, 779, 799]}, "(0, ζ, 0)": {"ζ = 0": [0, 0, 0, 34, 41, 49, 71, 76, 87, 91, 102, 107, 112, 112, 152, 168, 178, 212, 249, 257, 258, 265, 288, 335, 339, 380, 387, 403, 449, 543, 741, 746, 752, 756, 770, 808], "ζ = 1/2*": [19, 36, 40, 42, 59, 67, 68, 70, 82, 91, 97, 107, 134, 138, 146, 169, 178, 202, 218, 228, 251, 289, 293, 331, 350, 378, 382, 408, 452, 538, 740, 744, 748, 766, 767, 803], "ζ = 1": [21, 33, 41, 44, 51, 53, 68, 76, 92, 100, 102, 114, 114, 118, 154, 172, 180, 209, 222, 225, 244, 286, 298, 330, 343, 361, 390, 413, 453, 527, 726, 741, 741, 770, 779, 799]}, "(0, 0, ζ)": {"ζ = 0": [0, 0, 0, 34, 41, 66, 71, 76, 84, 94, 106, 107, 112, 112, 152, 158, 178, 213, 242, 257, 258, 288, 322, 332, 339, 366, 380, 389, 471, 523, 717, 746, 752, 763, 783, 798], "ζ = 1/4*": [22, 32, 38, 38, 48, 61, 68, 69, 80, 94, 102, 103, 121, 130, 150, 154, 174, 212, 216, 239, 285, 291, 316, 322, 349, 371, 376, 386, 484, 520, 721, 747, 751, 751, 791, 798], "ζ = 1/2": [27, 27, 41, 41, 46, 46, 81, 81, 84, 84, 101, 101, 138, 138, 150, 150, 178, 178, 225, 225, 294, 294, 311, 311, 365, 365, 378, 378, 506, 506, 733, 733, 749, 749, 797, 797]}}, "density_of_states": {"bin_width_cm-1": 50, "percent_of_modes": [12, 19, 10, 7, 9, 8, 4, 9, 1, 2, 3, 0, 0, 0, 7, 9, 1]}, "mean_frequency_cm-1": 289, "mean_frequency_by_element_cm-1": {"Ag": 84, "Ge": 282, "O": 429}, "debye_temperature_of_the_mean_frequency_K": 555, "widest_gap_cm-1": 174, "branch_groups": [{"branches": 28, "range_cm-1": [0, 414], "kinetic_energy_percent": {"Ag": 43, "O": 40, "Ge": 17}}, {"branches": 2, "range_cm-1": [449, 543], "kinetic_energy_percent": {"O": 76, "Ge": 24}}, {"branches": 6, "range_cm-1": [717, 808], "kinetic_energy_percent": {"O": 87, "Ge": 13}}], "zero_point_energy_meV_per_atom": 53.8, "vibrational_free_energy_meV_per_atom": {"50 K": 53, "100 K": 48, "200 K": 30, "298 K": 3, "600 K": -117, "1000 K": -333}, "vibrational_entropy_J_per_K_mol_atoms": {"50 K": 5.4, "100 K": 12.1, "200 K": 22.5, "298 K": 30.0, "600 K": 45.5, "1000 K": 57.7}, "isochoric_heat_capacity_J_per_K_mol_atoms": {"50 K": 7.3, "100 K": 12.2, "200 K": 17.5, "298 K": 20.3, "600 K": 23.4, "1000 K": 24.3}, "isochoric_specific_heat_at_298_K_J_per_g_K": 0.362, "mean_on_site_force_constant_N_per_m": {"Ag": 65, "Ge": 540, "O": 226}, "rms_displacement_along_one_axis_at_298_K_Å": {"Ag": 0.164, "Ge": 0.095, "O": 0.13}, "rms_displacement_along_one_axis_at_0_K_Å": {"Ag": 0.052, "Ge": 0.039, "O": 0.063}, "rms_displacement_by_axis_at_298_K_Å": {"Ag": {"a": 0.166, "b": 0.158, "c": 0.167}, "Ge": {"a": 0.112, "b": 0.081, "c": 0.09}, "O": {"a": 0.14, "b": 0.111, "c": 0.136}}}, "ground_state": {"method": "r²SCAN", "program": "dft", "energy_above_hull_meV_per_atom": 41, "magnetic_order": "none"}, "notes_on_the_results": {"notes": ["The zone's boundary is listed only where a wave doubles the cell. The softest mode there has 97% of its kinetic energy on Ag. Ag moves furthest.", "The remaining notes are on the crystal's structure and ground state.", "Another structure of this formula, one from the Materials Project in space group P2_12_12_1, lies 26 meV per atom below the crystal."]}, "run_times": {"this_property": ["r²SCAN single point (12 atoms, 288 k-points): 32 s on 4 vCPUs (AMD EPYC).", "r²SCAN single point, 89 runs: from 10 s (12 atoms, 288 k-points) to 42 s (24 atoms, 144 k-points) on 16 vCPUs (AMD EPYC), summing to 44 min.", "r²SCAN DFPT permittivity and Born charges with their ground state (12 atoms, 240 k-points, further k-points of its own for the field's response): 2.0 min on 16 vCPUs (AMD EPYC).", "phonopy, phonon spectrum and thermal properties from given force constants (12 atoms): 4 s on 4 vCPUs (AMD EPYC).", "phonopy, phonon density of states from given force constants (12 atoms): 2 s on 4 vCPUs (AMD EPYC).", "phonopy, phonon dispersion from given force constants (12 atoms): 2 s on 4 vCPUs (AMD EPYC).", "Together these used 12 vCPU-hours."]}}